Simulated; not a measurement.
{"formula": "Mg2NiO3", "space_group": "Immm", "property": "surface energy and band edges", "of": {"face": "(1 0 3)", "termination": "Mg2NiO3, with Mg2NiO3 at 2.10 Å beneath it as cut"}, "method": {"name": "r²SCAN+U (U = 2.4 eV on Ni) on a slab, with HSE06 for the band edges that are marked so", "program": "dft", "known_error": "Magnets with a gap are untested, and on ten faces of other crystals ionisation energies were on average 0.8 eV too low in r²SCAN and 0.4 eV off in HSE06, and up to 1.7 and 1.1 too low. No slab in those tests had a U."}, "notes": ["The slab was started in the crystal's magnetic order, and no other was tried at the face.", "The band edges are the crystal's own, and leave out the face's states in the gap.", "The moments are sizes, for each element's outermost atoms, however deep those lie. Each is within a sphere whose radius is about 0.4 of its atom's shortest bond, so a change in that bond at the face changes the value by that alone.", "The cut breaks 15.2 Mg–O (2.09 to 2.10 Å) and 7.6 Ni–O (2.11 Å) bonds per nm², for the two new faces together.", "With a U, the d or f electrons at a face may have several states, and no other was sought.", "The slab is bare and stoichiometric. A learned potential (PET-OMat) chose its cut and starting positions, from which r²SCAN+U relaxed it, with its middle held. A reconstruction may have been missed.", "The remaining notes are on the crystal's structure and ground state.", "In our tests on oxides of divalent Mn or Ni, the gap in r²SCAN with a U was mostly too narrow, by up to 1.8 eV.", "r²SCAN+U can choose the wrong magnetic order, or give one to a crystal that really has none."], "values": {"surface_energy_J_per_m2": 1.11, "ionisation_energy_eV": 5.01, "electron_affinity_eV": 1.0, "ionisation_energy_hse06_eV": 5.61, "electron_affinity_hse06_eV": 0.35, "gap_at_face_eV": 3.29, "empty_surface_states_below_conduction_bottom_eV": 0.72, "tensile_surface_stress_averaged_over_directions_N_per_m": 3.5, "outer_atoms_move_out_from_slab_middle_A": {"Mg": -0.02, "O": 0.02, "Ni": -0.04}, "moment_within_spheres_of_topmost_atoms_μB": {"Ni": 1.66}, "their_moment_within_spheres_in_the_crystal_μB": {"Ni": 1.68}}, "structure": {"cell": {"a": 2.971, "b": 4.194, "c": 8.877}, "sites": [["Mg", "4i", 0, 0, 0.3348], ["Ni", "2a", 0, 0, 0], ["O", "2d", 0.5, 0, 0.5], ["O", "4j", 0.5, 0, 0.1681]], "relaxed_in": "r²SCAN+U (U = 2.4 eV on Ni)", "starting_structure": "a calculated one from the Open Quantum Materials Database", "slab": {"atoms": 96, "thickness_A": 16.8, "surface_cell": {"a": 6.63, "b": 8.39, "gamma": 71.6}}}, "ground_state": {"method": "r²SCAN+U", "program": "dft", "energy_above_hull_meV_per_atom": 3, "magnetic_order": "antiferromagnetic"}, "run_times": {"this_property": ["The learned potential PET-OMat, first guess at the structure, which DFT may not use (12 atoms): 9 s on 4 vCPUs (AMD EPYC).", "The learned potential PET-OMat, screening and relaxations of candidate slabs, 3 runs (at most 96 atoms): from 25 s (1 face) to 2.1 min (14 faces) on 16 vCPUs, summing to 2.9 min.", "r²SCAN+U relaxation in a fixed cell, 6 runs (spin-polarised, cell with vacuum): from 21 s (48 atoms, 12 k-points, 4 steps) to 84 s (96 atoms, 6 k-points, 3 steps) on 16 vCPUs (AMD EPYC), summing to 4.0 min.", "r²SCAN+U single point, 9 runs (spin-polarised, cell with vacuum): from 14 s (48 atoms, 6 k-points) to 80 s (96 atoms, 12 k-points) on 16 vCPUs (AMD EPYC), summing to 4.9 min.", "r²SCAN+U single point, 3 runs (12 atoms, spin-polarised): from 17 s (144 k-points) to 26 s (168 k-points) on 4 vCPUs (AMD EPYC), summing to 66 s.", "r²SCAN+U single point with band energies, 3 runs (spin-polarised, cell with vacuum): from 1.9 min (96 atoms, 12 k-points, bands at 20 k-points) to 2.8 min (96 atoms, 14 k-points, bands at 27 k-points) on 16 vCPUs (AMD EPYC), summing to 6.6 min.", "r²SCAN+U single point with band energies, 2 runs (12 atoms, bands at 1 k-point, spin-polarised): 14 s (54 k-points) and 19 s (100 k-points) on 4 vCPUs (AMD EPYC).", "HSE06 single point with band energies (12 atoms, 54 k-points, bands at 5 k-points, spin-polarised): 19 s on 16 vCPUs (AMD EPYC).", "HSE06 single point, 3 runs (spin-polarised, cell with vacuum): from 28 min (60 atoms, 5 k-points) to 32 min (60 atoms, 4 k-points) on 16 vCPUs (AMD EPYC), summing to 90 min.", "Together these used 29 vCPU-hours.", "These runs were for 3 cuts of its faces together."]}}